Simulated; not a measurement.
{"formula": "Y2ZnIn", "space_group": "P4/mmm", "property": "plasma frequency and Fermi velocity", "method": {"name": "r²SCAN", "program": "The DFT code and BoltzTraP2 26.3.1", "known_error": "In our tests on 28 metals, its plasma frequencies missed the measured ones by 13% in the median and were mostly too high, most of all in the magnets Fe and FeSn, at 1.7 and 2.6 times the measured."}, "notes": ["BoltzTraP2 interpolated the bands from 195 irreducible k-points. The sums over the Fermi surface are at 300 K, without spin–orbit coupling. The plasma frequency is Drude's, unscreened. All electrons are taken to have one mean free path λ, which isn't calculated. Correlations that make electrons heavier are left out."], "caution": "The crystal's structure or ground state is in some doubt; see the notes after the results.", "values": {"plasma_frequency_eV": 3.63, "rms_fermi_velocity_1e5_m_per_s": 4.18, "resistivity_times_mean_free_path_1e-16_ohm_m2": 18.9, "lowest_plasma_frequency_eV": 3.36, "highest_plasma_frequency_eV": 3.75, "resistivity_times_mean_free_path_along_best_axis_1e-16_ohm_m2": 18.1, "resistivity_times_mean_free_path_along_worst_axis_1e-16_ohm_m2": 20.8}, "structure": {"cell": {"a": 3.637, "c": 7.407}, "sites": [["Y", "2g", 0, 0, 0.2322], ["Zn", "1c", 0.5, 0.5, 0], ["In", "1d", 0.5, 0.5, 0.5]], "relaxed_in": "r²SCAN", "starting_structure": "a calculated one from the Open Quantum Materials Database"}, "ground_state": {"method": "r²SCAN", "program": "dft", "energy_above_hull_meV_per_atom": 25, "magnetic_order": "none"}, "notes_on_the_results": {"notes": ["The plasma frequency is 3.75 eV in the ab plane and 3.36 along c, with a root mean square of 3.63. On their own k-mesh, these sums have 0.71 states per eV and atom at the Fermi level.", "The resistivity times λ is 18.1 × 10⁻¹⁶ Ω m² in the ab plane and 20.8 along c, with a harmonic mean of 18.9.", "The remaining notes are on the crystal's structure and ground state.", "Learned potentials relaxed some other structures of this formula and put them higher, and DFT didn't calculate them, so one may still be lower."]}, "run_times": {"this_property": ["r²SCAN single point with band energies, 3 runs (4 atoms, 432 k-points): from 10 s (bands at 90 k-points) to 16 s (bands at 320 k-points) on 4 vCPUs (AMD EPYC), summing to 40 s.", "BoltzTraP2, band interpolation and Boltzmann transport, 2 runs (4 atoms, 5 bands): 8 s (90 irreducible k-points) and 8 s (195 irreducible k-points) on 4 vCPUs (AMD EPYC).", "Together these used 3.7 vCPU-minutes."]}}